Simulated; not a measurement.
{"formula": "Y4NiSb", "space_group": "P2_1/m", "property": "relaxed structure and formation energy", "method": {"name": "r²SCAN", "program": "dft", "known_error": "On alloys and other crystals with few anions or none in our tests, it missed measured formation enthalpies by 0.05 eV per atom and volumes by 1.5% on average. Its competing phases and elements may have used any of our builds. Put on one zero, their energies agreed within 0.13 meV per atom in nine of ten, but about one magnetic run in fifty ended in another state."}, "notes": ["A learned potential took the relaxation's first steps, and DFT finished it. No distortion of lower symmetry was looked for, except any that an order of spins or orbitals brings, so the crystal may be unstable against one.", "The values with spin–orbit coupling rest on a further run, with no atom moved and the spins started along c. All the others leave it out.", "The hull is built from a list of measured and predicted phases of these elements, in the same method. Most of those were relaxed by a learned potential and then loosely by DFT, which in a few left the potential's cell as it was.", "In our tests the cohesive energies of 22 transition metals missed by 0.4 eV per atom on average, and a compound carries its elements' errors in proportion.", "The states at the Fermi level are averaged over about 0.1 eV.", "A label such as Y1 counts that element's sites, in the structure's order.", "The formation energy is relative to hcp Y (ferromagnetic in r²SCAN, unlike the real metal; the moments lower that metal by about 40 meV per Y atom), ferromagnetic fcc Ni and rhombohedral Sb.", "Our list of phases has no other structure of this formula, so none was compared."], "caution": "Some of these results are doubtful; see the notes after them.", "values": {"formation_energy_eV_per_atom": -0.565, "energy_above_hull_meV_per_atom": 69, "cohesive_energy_eV_per_atom": 4.51, "band_gap_eV": 0.0, "states_at_fermi_level_per_eV_per_atom": 0.6, "unenhanced_sommerfeld_coefficient_mJ_per_K2_per_mol_of_atoms": 1.41, "density_g_per_cm3": 5.5, "volume_Å3_per_atom": 26.99, "magnetic_order": "ferromagnetic", "kind_of_order_is_decided_in_this_method": false, "net_moment_μB_per_formula_unit": 0.77, "formation_energy_with_spin_orbit_eV_per_atom": -0.565, "band_gap_with_spin_orbit_eV": 0.0, "states_at_fermi_level_with_spin_orbit_per_eV_per_atom": 0.6, "dimensions_of_bonding": 3, "is_polar": false, "nearest_neighbours_Å": {"Y–Ni": 2.6, "Y–Sb": 3.11}, "neighbours": {"Y1": "1 Ni at 2.60 Å, 1 Sb at 3.11 Å (Ni–Y–Sb 99°) and 6 Y (2 at 3.49, 2 at 3.55 and 2 at 3.66 Å) [2 more Ni at 3.49 Å]", "Y2": "1 Ni at 2.79 Å, 4 Sb (1 at 3.18 and 3 at 3.49 Å) and 7 Y at 3.69 to 3.91 Å", "Y3": "2 Ni at 2.74 and 2.88 Å (104° apart), 2 Sb at 3.20 and 3.29 Å and 9 Y at 3.29 to 3.90 Å", "Ni": "6 Y at 2.60 to 2.88 Å [trigonal prism]", "Sb": "9 Y at 3.11 to 3.49 Å"}, "lowest_mixture_of_other_formulas": [{"formula": "Y5NiSb2", "space_group": "Pnma", "share_of_atoms": 0.667, "formation_energy_eV_per_atom": -0.849, "structure_is_by_analogy": true}, {"formula": "Y3Ni", "space_group": "Pnma", "share_of_atoms": 0.333, "formation_energy_eV_per_atom": -0.206, "structure_is_from": "the Materials Project"}], "energy_above_that_mixture_meV_per_atom": 69}, "structure": {"cell": {"a": 6.121, "b": 6.605, "c": 8.49, "beta": 109.36}, "sites": [["Y", "2e", 0.053, 0.25, 0.4097], ["Y", "2e", 0.1019, 0.25, 0.8806], ["Y", "4f", 0.4895, -0.0009, 0.2945], ["Ni", "2e", 0.7568, 0.25, 0.5688], ["Sb", "2e", 0.7061, 0.25, 0.0463]], "relaxed_in": "r²SCAN", "before_relaxation": {"source": "a calculated one from the Alexandria database", "space_group": "P2_1/m", "cell": {"a": 6.102, "b": 6.597, "c": 8.545, "beta": 109.63}, "sites": [["Y", "2e", 0.0588, 0.25, 0.4069], ["Y", "2e", 0.1001, 0.25, 0.8824], ["Y", "4f", 0.4909, 0.0006, 0.2927], ["Ni", "2e", 0.7556, 0.25, 0.5677], ["Sb", "2e", 0.7032, 0.25, 0.0463]]}}, "notes_on_the_results": {"notes": ["A rougher run with slight opposed spins ended close enough in energy to parallel spins that those may not be the lowest, so the kind of order isn't decided.", "DFT often gives a metal weak moments that the real one lacks, so this one's may not be real."]}, "run_times": {"relaxation_and_ground_state": ["The learned potential PET-OMat, first guess at the structure, which DFT may not use (12 atoms): 11 s on 4 vCPUs (AMD EPYC).", "r²SCAN single point, 2 runs (12 atoms): 31 s (96 k-points, light settings) and 69 s (30 k-points, spin-polarised) on 4 vCPUs (Intel Xeon).", "r²SCAN single point, 11 runs: from 13 s (12 atoms, 120 k-points, spin-polarised, light settings) to 77 s (24 atoms, 60 k-points, spin-polarised, light settings) on 16 vCPUs, summing to 6.7 min.", "r²SCAN relaxation, 2 runs (12 atoms, 120 k-points): 16 s (5 steps) and 57 s (spin-polarised, 6 steps) on 16 vCPUs.", "r²SCAN single point with band energies (12 atoms, 270 k-points, bands at 216 k-points, spin-polarised): 99 s on 16 vCPUs (Intel Xeon).", "r²SCAN single point with density of states (12 atoms, 60 k-points, 480-point k-mesh for the density of states, spin-polarised): 26 s on 16 vCPUs (AMD EPYC).", "r²SCAN+SOC single point with density of states (12 atoms, 60 k-points, 480-point k-mesh for the density of states): 2.0 min on 16 vCPUs (AMD EPYC).", "Together these used 3.3 vCPU-hours."]}}